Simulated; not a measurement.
{"formula": "La2O2Se", "space_group": "P6_3/mmc", "property": "effective masses", "method": {"name": "r²SCAN without spin–orbit coupling or phonons, as the bare bands' conductivity masses, averaged over each edge's carriers at 300 K", "program": "The DFT code and BoltzTraP2 26.3.1", "known_error": "In our tests against HSE06 with spin–orbit coupling, r²SCAN's mean masses were 8% off for the electrons of 12 semiconductors and 13% off for the holes of nine, which were mostly too light."}, "notes": ["A carrier's mass is the harmonic mean over directions.", "The distance to the next band is the least at one k-point, among the states within 0.1 eV of the edge.", "The remaining notes are on the crystal's structure and ground state.", "The gap in r²SCAN is typically 20 to 30% too narrow, by our tests."], "caution": "Some of these results are doubtful; see the notes after them.", "values": {"electron_mass_mₑ": 0.96, "electron_masses_by_direction_mₑ": {"in the ab plane": 0.88, "along c": 1.1}, "electron_density_of_states_mass_mₑ": 1.9, "effective_density_of_conduction_states_at_300_K_per_cm3": 6.4e+19, "conduction_bottom_at": "K", "distance_to_the_next_conduction_band_eV": 0.15, "hole_mass_mₑ": 1.4, "hole_masses_by_direction_mₑ": {"in the ab plane": 1.1, "along c": 3.5}, "hole_density_of_states_mass_mₑ": 2.4, "effective_density_of_valence_states_at_300_K_per_cm3": 9.4e+19, "valence_top_at": "Γ", "distance_to_the_next_valence_band_eV": 0.0}, "structure": {"cell": {"a": 4.08, "c": 14.51}, "sites": [["La", "4f", "1/3", "2/3", 0.1049], ["O", "4f", "1/3", "2/3", 0.5616], ["Se", "2b", 0, 0, 0.25]], "relaxed_in": "r²SCAN", "starting_structure": "a calculated one from the Alexandria database"}, "ground_state": {"method": "r²SCAN", "program": "dft", "energy_above_hull_meV_per_atom": 18, "magnetic_order": "none"}, "notes_on_the_results": {"notes": ["The conduction band comes within 0.02 eV of its bottom at Γ too.", "Two bands meet at the valence top, to within 5 meV.", "HSE06 puts a band edge in another valley, so the masses may differ from these.", "The remaining notes are on the crystal's structure and ground state.", "The crystal lies 18 meV per atom above another structure of this formula, a measured one (COD 2310832) in space group P-3m1."]}, "run_times": {"this_property": ["r²SCAN single point with band energies, 3 runs (10 atoms, 72 k-points): from 11 s (bands at 28 k-points) to 20 s (bands at 91 k-points) on 4 vCPUs (AMD EPYC), summing to 49 s.", "r²SCAN single point with band energies, 3 runs (10 atoms, 72 k-points): from 11 s (bands at 152 k-points) to 17 s (bands at 320 k-points) on 16 vCPUs (AMD EPYC), summing to 43 s.", "BoltzTraP2, band interpolation and Boltzmann transport (10 atoms, 6 bands, 307 irreducible k-points): 21 s on 4 vCPUs (AMD EPYC).", "Together these used 16 vCPU-minutes."]}}